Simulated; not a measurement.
{"formula": "LiNiH3", "space_group": "Pm-3m", "property": "electron–phonon coupling and superconductivity", "method": {"name": "Harmonic phonons and their coupling to the electrons by linear response in r²SCAN, without spin–orbit coupling, and then the isotropic Eliashberg equations, with an assumed μ* of 0.13, the conventional value (arXiv:cond-mat/9604124), which we take at the phonons' root mean square energy", "program": "dft", "known_error": "In our tests on 39 superconductors it gave 0.3 to 5.5 times the measured transition temperature, and typically 1.3 times, on 20 its λ was typically 1.5 times the value inferred from experiment, and a few metals that hardly superconduct, or don't, got transitions of up to 12 K."}, "notes": ["The mesh of phonons stands for a supercell 14 Å wide. The electrons' smearing of 0.4 eV, with which the phonons were calculated, can hide a weak charge-density wave. For the sums over the Fermi surface, the phonons and their coupling were interpolated onto a much denser mesh.", "With an eighth of the points on the mesh for the Fermi surface, λ comes out within 1%. The full mesh's density of states is within 3% of the converged one. The phonons' own mesh wasn't refined. At q = (0.5, 0, 0) and q = (0.5, 0.5, 0) in the reciprocal axes of the cell that is given, where a distortion would double the primitive cell, the phonons are merely interpolated, so an instability there could be missed.", "A transition temperature of zero means that none was found down to 0.1 K."], "values": {"electron_phonon_coupling_lambda": 0.27, "lambda_by_the_element_that_moves": {"Li": 0.04, "Ni": 0.03, "H": 0.2}, "three_lowest_branches_share_of_lambda_percent": 12, "most_strongly_coupled_share_of_the_zone_that_gives_half_of_lambda_percent": 42, "superconducting_temperature_K": 0.0, "superconducting_temperature_at_other_mu_star_K": {"0.10": 0, "0.16": 0}, "superconducting_temperature_anisotropic_K": 0.0, "sommerfeld_coefficient_with_phonon_enhancement_mJ_per_K2_per_mol_of_formula_units": 2.1, "states_of_both_spins_at_fermi_level_per_eV_per_atom": 0.14, "plasma_energy_eV": 6.3, "root_mean_square_fermi_speed_1e6_m_per_s": 0.85, "coupling_weighted_logarithmic_mean_phonon_energy_meV": 75, "coupling_weighted_root_mean_square_phonon_energy_meV": 110, "lambda_times_mean_square_phonon_energy_meV2": 3500, "phonon_energy_below_which_half_of_lambda_lies_meV": 88, "highest_phonon_energy_meV": 230}, "structure": {"cell": {"a": 3.216}, "sites": [["Li", "1a", 0, 0, 0], ["Ni", "1b", 0.5, 0.5, 0.5], ["H", "3c", 0, 0.5, 0.5]], "relaxed_in": "r²SCAN", "starting_structure": "a calculated one from the Materials Cloud three-dimensional crystals database, as copied in the data set Massive Atomic Diversity"}, "ground_state": {"method": "r²SCAN", "program": "dft", "energy_above_hull_meV_per_atom": 0, "magnetic_order": "none"}, "run_times": {"this_property": ["r²SCAN single point, 2 runs (5 atoms): 3 s (256 k-points) and 5 s (2,916 k-points) on 4 vCPUs (Intel Xeon).", "r²SCAN relaxation (5 atoms, 1,024 k-points, 4 steps): 6 s on 4 vCPUs (Intel Xeon).", "r²SCAN DFPT electron–phonon coupling with its ground state, Boltzmann resistivity and Eliashberg equations (5 atoms, 1,458 k-points, 54-point q-mesh, 35,152-point fine k- and q-mesh): 8.4 min on 16 vCPUs (AMD EPYC).", "Together these used 2.3 vCPU-hours."]}}